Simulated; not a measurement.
{"formula": "C13H14FNO6", "space_group": "P-1", "property": "relaxed structure and formation energy", "method": {"name": "r²SCAN+rVV10", "program": "dft", "known_error": "On molecular and organic crystals with hydrogen in our tests, none with a Hubbard U, it put 14 formation energies 0.1 eV per atom below their measured enthalpies, and made volumes 5% too small, on average. Its competing phases and elements may have used any of our builds. Put on one zero, their energies agreed within 0.13 meV per atom in nine of ten, but about one magnetic run in fifty ended in another state."}, "notes": ["The hull is built from a list of measured and predicted phases of these elements, in the same method. Most of those were relaxed by a learned potential and then loosely by DFT, which in a few left the potential's cell as it was.", "The formation energy leaves out zero-point energy, which matters with so much hydrogen.", "The cohesive energy is relative to free atoms, and not to free molecules.", "An organic compound can lie far above the hull and still keep, since its bonds change only over high barriers.", "The groups are judged by their atoms' distances, and leave out bonds to metals.", "A label such as C1 counts that element's sites, in the structure's order.", "The formation energy is relative to graphite, H₂ molecules, O₂ molecules, N₂ molecules and F₂ molecules.", "Our list of phases has no other structure of this formula, so none was compared.", "In a crystal of molecules, the gap in r²SCAN+rVV10 was typically 35 to 45% narrower than by G₀W₀ in our tests."], "values": {"formation_energy_eV_per_atom": -0.347, "energy_above_hull_meV_per_atom": 338, "cohesive_energy_eV_per_atom": 4.8, "band_gap_eV": 2.67, "gap_is_direct": true, "least_direct_gap_eV": 2.67, "density_g_per_cm3": 1.56, "volume_Å3_per_atom": 9.12, "magnetic_order": "none", "covalent_groups_of_non_metals_per_formula_unit": {"C13H14FNO6": 1}, "dimensions_of_bonding": 0, "is_polar": false, "nearest_neighbours_Å": {"C–H": 1.08, "C–O": 1.2, "O–N": 1.23, "C–C": 1.38, "C–F": 1.38}, "neighbours": {"C1 and C12": "2 H at 1.09 Å (109° apart), 1 O at 1.46 to 1.47 Å and 1 C at 1.50 to 1.51 Å (O–C–C 107 to 111°)", "C2 and C4": "2 O at 1.20 to 1.32 Å (126 to 127° apart) and 1 C at 1.54 to 1.55 Å", "C3": "1 F at 1.38 Å and 3 C (1 at 1.51, 1 at 1.54 and 1 at 1.55 Å)", "C5 and C13": "3 H at 1.09 Å and 1 C at 1.50 to 1.51 Å", "C6": "3 C (1 at 1.39, 1 at 1.41 and 1 at 1.51 Å)", "C7, C9, C10 and C11": "1 H at 1.08 Å and 2 C at 1.38 to 1.39 Å (C–C–C 119 to 122°)", "C8": "2 C at 1.39 and 1.41 Å and 1 N at 1.46 Å", "H1, H2, H3, H4, H5, H6, H7, H8, H9, H10, H11, H12, H13 and H14": "1 C at 1.08 to 1.09 Å", "O1 and O4": "2 C at 1.32 to 1.47 Å (116° apart)", "O2 and O6": "1 C at 1.20 Å", "O3 and O5": "1 N at 1.23 Å", "N": "2 O at 1.23 Å (123° apart) and 1 C at 1.46 Å", "F": "1 C at 1.38 Å"}, "lowest_mixture_of_other_formulas": [{"formula": "H2O", "space_group": "R-3", "share_of_atoms": 0.386, "formation_energy_eV_per_atom": -1.067, "structure_is_from": "the Materials Project"}, {"formula": "C", "share_of_atoms": 0.357}, {"formula": "NH4HCO3", "space_group": "Pccn", "share_of_atoms": 0.143, "formation_energy_eV_per_atom": -0.965, "structure_is_from": "the Materials Project"}, {"formula": "NH4HF2", "space_group": "Pmna", "share_of_atoms": 0.114, "formation_energy_eV_per_atom": -1.183, "structure_is_from": "the Materials Project"}], "energy_above_that_mixture_meV_per_atom": 338}, "structure": {"cell": {"a": 7.325, "b": 7.876, "c": 12.393, "alpha": 90.14, "beta": 75.78, "gamma": 67.83}, "sites": [["C", "2i", 0.0318, 0.3131, 0.3895], ["C", "2i", 0.0329, 0.1842, 0.7053], ["C", "2i", 0.1766, 0.6682, 0.2317], ["C", "2i", 0.2049, 0.4909, 0.2915], ["C", "2i", 0.186, 0.6661, 0.5643], ["C", "2i", 0.2063, 0.6318, 0.1075], ["C", "2i", 0.226, 0.4617, 0.0626], ["C", "2i", 0.2222, 0.761, 0.0314], ["C", "2i", 0.2511, 0.4245, 0.949], ["C", "2i", 0.2522, 0.7235, 0.9173], ["C", "2i", 0.2619, 0.5559, 0.8763], ["C", "2i", 0.3858, 0.0589, 0.6944], ["C", "2i", 0.468, 0.1568, 0.6025], ["H", "2i", 0.1064, 0.3157, 0.4553], ["H", "2i", 0.1233, 0.1874, 0.3326], ["H", "2i", 0.1863, 0.7764, 0.5117], ["H", "2i", 0.2197, 0.3544, 0.1162], ["H", "2i", 0.2561, 0.6775, 0.6307], ["H", "2i", 0.2603, 0.2921, 0.9183], ["H", "2i", 0.2661, 0.8269, 0.8625], ["H", "2i", 0.2779, 0.5341, 0.5135], ["H", "2i", 0.2814, 0.5272, 0.788], ["H", "2i", 0.3715, 0.9279, 0.4372], ["H", "2i", 0.3874, 0.9291, 0.6627], ["H", "2i", 0.3846, 0.1796, 0.5386], ["H", "2i", 0.4688, 0.0335, 0.7586], ["H", "2i", 0.459, 0.2887, 0.6356], ["O", "2i", 0.0291, 0.4707, 0.3261], ["O", "2i", 0.0573, 0.1001, 0.6182], ["O", "2i", 0.1134, 1.0123, 0.1632], ["O", "2i", 0.1761, 0.1751, 0.7555], ["O", "2i", 0.2891, 1.022, -0.0028], ["O", "2i", 0.3665, 0.3907, 0.3054], ["N", "2i", 0.2085, 0.9435, 0.0668], ["F", "2i", 0.325, 0.7245, 0.2495]], "relaxed_in": "r²SCAN+rVV10", "before_relaxation": {"source": "a measured one from the Crystallography Open Database", "space_group": "P-1", "cell": {"a": 7.635, "b": 8.021, "c": 12.559, "alpha": 88.85, "beta": 76.2, "gamma": 66.22}, "sites": [["C", "2i", 0.016, 0.3019, 0.3873], ["C", "2i", 0.0429, 0.1976, 0.7064], ["C", "2i", 0.1583, 0.6516, 0.2347], ["C", "2i", 0.186, 0.4779, 0.297], ["C", "2i", 0.1941, 0.6731, 0.5691], ["C", "2i", 0.1949, 0.6126, 0.113], ["C", "2i", 0.2145, 0.4436, 0.0711], ["C", "2i", 0.2228, 0.7327, 0.0351], ["C", "2i", 0.2513, 0.4028, 0.9593], ["C", "2i", 0.2625, 0.6921, 0.9234], ["C", "2i", 0.2742, 0.5255, 0.885], ["C", "2i", 0.3832, 0.0594, 0.7029], ["C", "2i", 0.4752, 0.1474, 0.613], ["H", "2i", 0.094, 0.279, 0.445], ["H", "2i", 0.103, 0.19, 0.327], ["H", "2i", 0.183, 0.789, 0.528], ["H", "2i", 0.201, 0.352, 0.122], ["H", "2i", 0.266, 0.662, 0.629], ["H", "2i", 0.273, 0.28, 0.936], ["H", "2i", 0.282, 0.783, 0.869], ["H", "2i", 0.287, 0.562, 0.517], ["H", "2i", 0.297, 0.506, 0.806], ["H", "2i", 0.376, 0.932, 0.42], ["H", "2i", 0.378, 0.947, 0.678], ["H", "2i", 0.404, 0.192, 0.557], ["H", "2i", 0.44, 0.037, 0.76], ["H", "2i", 0.469, 0.268, 0.639], ["O", "2i", 0.0143, 0.4618, 0.3282], ["O", "2i", 0.0689, 0.1135, 0.6226], ["O", "2i", 0.0971, 0.9935, 0.1558], ["O", "2i", 0.18, 0.1854, 0.7586], ["O", "2i", 0.3075, 0.9789, 0.0043], ["O", "2i", 0.3403, 0.3754, 0.313], ["N", "2i", 0.2077, 0.9148, 0.0685], ["F", "2i", 0.3019, 0.7055, 0.2542]]}}, "measured": ["Measured at 120 K: a = 7.635 Å, b = 8.021 Å, c = 12.559 Å, α = 88.85°, β = 76.20° and γ = 66.22° (Harsanyi et al., Beilstein journal of organic chemistry, 2014; COD 4029597). The relaxed volume is 6.3% smaller. In the measured cell, the relaxed fractional coordinates put the farthest atom 0.38 Å from its measured place."], "notes_on_the_results": {"notes": ["DFT reaches this structure both by itself and after a learned potential has taken the relaxation's first steps. No distortion of lower symmetry was looked for, except any that an order of spins or orbitals brings, so the crystal may be unstable against one.", "Its volume ends 6% smaller than in the measured structure from which it began. The calculation leaves out thermal and zero-point expansion.", "The strongest bonds, judged by their lengths, form separate C₁₃H₁₄O₆NF groups, and the shortest contact between those is H–H at 2.17 Å. Between atoms other than H it is C–F at 2.99 Å.", "No moments survive from a start with parallel spins.", "The band gap is direct, at the zone-boundary point k = (0, 0.5, −0.5). The conduction bands are as low at a point near k = (0.04, 0.27, 0.39), to within 0.01 eV. Here k is in the reciprocal axes of the conventional cell."]}, "run_times": {"relaxation_and_ground_state": ["The learned potential PET-MAD, first guess at the structure, which DFT may not use (70 atoms): 61 s on 4 vCPUs (AMD EPYC).", "r²SCAN+rVV10 single point, 2 runs (70 atoms, 18 k-points, spin-polarised): 11 to 14 s each on 16 vCPUs (AMD EPYC).", "r²SCAN+rVV10 relaxation, 5 runs (70 atoms): from 15 s (12 k-points, 3 steps) to 46 s (18 k-points, 16 steps) on 16 vCPUs, summing to 2.2 min.", "r²SCAN+rVV10 single point with band energies, 3 runs (70 atoms, 18 k-points): from 14 s (bands at 15 k-points) to 51 s (bands at 96 k-points) on 16 vCPUs, summing to 81 s.", "Together these used 67 vCPU-minutes."]}}